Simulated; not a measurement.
{"material": "amorphous Hf₇₀Ba₁₈Ti₁₂ oxide", "nominal_atomic_percent": {"Ba": 6.38, "Hf": 24.82, "O": 64.54, "Ti": 4.26}, "how_its_cells_were_made": "The learned potential PET-MAD-S 1.6 cooled 6 melts of about 100 atoms (starting temperature 4300 to 4500 K) at 95 to 99 K/ps, with its pressure corrected to DFT's, to 45% of their starting temperature, and then to 300 K in a few ps. VASP, in r²SCAN+rVV10 without spin, then relaxed each glass's atoms and volume at 0 K. Springs kept the hot anions from pairing. So fast a quench leaves more disorder than a real glass has, and the composition may really crystallise or unmix.", "cell": "Number 1 of 6. One cell's values scatter about the glass's.", "atoms_in_the_cell": {"Ba": 6, "Hf": 25, "O": 64, "Ti": 4}, "structure": {"method": "A learned potential's quench, last relaxed in r²SCAN+rVV10 by our DFT code.", "cubic_cell_side_angstrom": 11.248, "positions_angstrom": {"Ba": [[8.47, 8.73, 2.26], [10.91, 7.21, 7.51], [1.46, 7.47, 11.17], [5.15, 2.62, 11.14], [10.54, 11.08, 5.75], [9.04, 3.95, 5.2]], "Hf": [[8.55, 8.36, 9.48], [7.32, 0.88, 4.57], [5.77, 6.48, 4.59], [3.59, 5.15, 9.19], [6.13, 7.56, 7.71], [5.31, 10.08, 10.25], [1.01, 4.29, 6.12], [4.35, 3.62, 4.02], [5.78, 9.65, 4.75], [11.17, 5.31, 2.36], [1.97, 2.15, 8.67], [5.64, 6.64, 11.18], [3.72, 0.78, 5.54], [9.23, 2.2, 1.84], [7.97, 0.38, 10.9], [2.44, 6.38, 4.06], [9.14, 5.78, 0.03], [9.46, 3.07, 8.64], [2.5, 11.09, 0.5], [1.33, 2.15, 3.65], [0.84, 3.21, 0.03], [7.07, 4.37, 2.51], [5.9, 3.85, 6.99], [10.72, 10.64, 9.54], [2.33, 10.13, 8.22]], "O": [[8.66, 1.47, 5.8], [5.52, 5.81, 6.67], [3.16, 0.73, 7.5], [5.81, 11.08, 3.09], [7.78, 2.47, 3.33], [2.55, 6.68, 8.45], [0.51, 10.44, 0.25], [1.61, 0.72, 2.1], [0.89, 9.19, 9.24], [7.67, 2.1, 0.57], [1.0, 3.47, 2.09], [0.18, 2.79, 9.28], [7.32, 6.2, 3.31], [9.12, 0.09, 1.63], [7.76, 3.49, 7.48], [7.7, 7.3, 11.07], [1.75, 8.31, 4.1], [10.04, 7.03, 9.96], [2.35, 3.78, 7.53], [6.79, 5.09, 0.68], [2.38, 4.17, 4.42], [8.94, 4.19, 10.05], [2.45, 3.78, 10.11], [6.59, 9.01, 9.1], [6.48, 8.07, 5.75], [10.56, 4.36, 7.26], [4.93, 3.71, 8.67], [9.74, 9.52, 8.19], [0.06, 10.0, 3.1], [0.5, 2.5, 5.46], [10.0, 6.78, 1.62], [6.7, 10.17, 0.64], [7.85, 10.25, 4.49], [5.33, 3.36, 2.34], [10.63, 1.47, 3.23], [1.73, 6.25, 6.01], [3.79, 10.14, 4.74], [5.67, 8.47, 3.11], [3.27, 10.12, 9.99], [0.81, 0.37, 8.27], [1.7, 8.93, 6.73], [11.16, 5.22, 4.36], [1.72, 0.24, 4.81], [9.14, 9.92, 10.68], [4.5, 0.09, 0.63], [6.3, 0.52, 9.83], [3.87, 5.71, 11.1], [8.04, 7.18, 7.9], [2.24, 1.46, 10.6], [10.72, 1.83, 0.52], [4.29, 5.67, 3.46], [3.93, 7.38, 5.24], [3.4, 1.84, 3.8], [11.2, 4.97, 0.19], [6.24, 4.38, 4.71], [5.74, 0.27, 5.7], [4.71, 2.67, 5.86], [3.11, 9.72, 2.05], [9.16, 4.27, 1.98], [5.44, 6.39, 9.24], [1.61, 6.31, 2.26], [4.2, 8.76, 7.67], [4.92, 8.47, 0.31], [9.27, 1.08, 9.38]], "Ti": [[2.09, 9.95, 3.65], [5.18, 9.95, 1.86], [2.95, 7.62, 6.81], [11.01, 11.24, 1.87]]}}, "density": {"method": "The volume that VASP's r²SCAN+rVV10 gave after the learned potential's quench.", "known_error": "It was 4% from the measured density (root mean square) in 45 oxide glasses and dense films.", "g_per_cm3": 7.59}, "thermal_conductivity": {"method": "Calculated by the harmonic theory of Allen and Feldman, in r²SCAN+rVV10 without spin, by our plane-wave PAW DFT code. That relaxed the cell's atoms again at its volume, to 0.003 eV/Å, and found its force constants by perturbation theory, at 500 eV and Γ. They were interpolated to 4×4×4 wavevectors, with the long-ranged forces of the Born charges. A mode's diffusivity sums its couplings to the others by the heat flux, and we gave that sum's delta function a Gaussian's standard deviation of 1.1 meV, which is four spacings of the lower half of the modes. The modes have Bose–Einstein statistics, and the structure is frozen at every temperature. Anharmonicity, the long free paths of sound waves, any electrons' heat and a film's interfaces are left out.", "known_error": "It usually reads low, and it failed its check on films. For about 55 bulk oxide glasses at room temperature, it gave a median 0.8 of the measured value, and 0.65 to 1.1 for eight in ten. About a quarter of those were measured as diffusivities, which we multiplied by our own heat capacities. For 19 oxide and nitride films the median was 0.8 too, but that range was 0.5 to 1.6, and it predicted the changes between one laboratory's films no better than assuming none. In–Zn and In–Ga–Zn oxides read 0.45 to 0.75, and no oxide of Hf or Zr could be checked. Other temperatures are nearly unchecked, and the cold values can be much lower still, as Si₃N₄'s was at 100 K.", "at_300_k_w_per_m_k": 0.663, "along_x_y_and_z_at_300_k_w_per_m_k": [0.689, 0.63, 0.669], "by_temperature_w_per_m_k": {"100 K": 0.339, "150 K": 0.459, "200 K": 0.549, "250 K": 0.615, "300 K": 0.663, "400 K": 0.722, "500 K": 0.754, "600 K": 0.774}}, "dielectric_response": {"method": "Perturbation theory in r²SCAN+rVV10 by our DFT code, on a shifted 2×2×2 mesh, with the ions' part from the harmonic modes at Γ. One soft mode can dominate that part in a cell.", "known_error": "These weren't themselves checked against measurements. In 356 oxide cells both constants were a median 2% above those of a method in VASP, whose static constant erred by about 25% against measured oxides. That one was 1.6 to 1.8 times too high for five of nine films with much La or Zr, and only 0.4 to 0.6 of the four highest measured constants, those of Nb₂O₅, SrTa₂O₆, LaLuO₃ and a bismuth borate.", "electronic_dielectric_constant": 3.97, "static_dielectric_constant": 17.1, "mean_born_charges_e": {"Ba": 2.81, "Hf": 4.76, "O": -2.4, "Ti": 4.46}}, "run_times": ["r²SCAN+rVV10 relaxation, perturbation theory with a field and Allen–Feldman sums in our DFT code (99 atoms): 915 s on 16 vCPUs (AMD EPYC)."]}